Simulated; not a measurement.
{"formula": "V3MoRu2", "space_group": "Cmmm", "property": "Bader charges", "method": {"name": "r²SCAN, with Bader's analysis of the density", "program": "our DFT code", "known_error": "In our tests on over 100 crystals, our DFT code's and VASP's mean charges of an element differed by 0.01 e in the median, and by about 0.3 e at most, in perchlorates, where our DFT code's match a calculation with all the electrons."}, "notes": ["Sites are numbered by element in the order of the structure's list, and are given only where an element's atoms differ by 0.05 e or more.", "A Bader charge is not an oxidation state: in a salt it's usually smaller, and in an alloy it also counts how the atoms share the space.", "Our own script averages the atoms' charges, and gives any maximum of the density on a bond between two like atoms of a non-metal or metalloid to those atoms.", "Electrons between the atoms, as in an electride, count as an atom's unless the density has a maximum there."], "structure": {"cell": {"a": 4.252, "b": 12.767, "c": 6.022}, "sites": [["V", "4k", 0, 0, 0.247], ["V", "8n", 0, 0.3322, 0.2467], ["Mo", "4i", 0, 0.1651, 0], ["Ru", "2b", 0.5, 0, 0], ["Ru", "2c", 0.5, 0, 0.5], ["Ru", "4j", 0, 0.1659, 0.5]], "relaxed_in": "r²SCAN", "starting_structure": "a calculated one from the Alexandria database"}, "values": {"mean_charges_e": {"V": 0.97, "Mo": -0.5, "Ru": -1.21}, "charges_of_unlike_sites_e": {"V1": 1.01, "V2": 0.95, "Ru1": -1.35, "Ru2": -1.09, "Ru3": -1.21}, "mean_basin_volumes_Å3": {"V": 9.7, "Mo": 16.5, "Ru": 18.1}}, "ground_state": {"method": "r²SCAN", "program": "our DFT code", "energy_above_hull_meV_per_atom": 6, "magnetic_order": "none"}, "run_times": {"this_property": ["Our DFT code, r²SCAN single point with Bader charges (12 atoms, 540 k-points): 55 s on 4 vCPUs (AMD EPYC)."]}}